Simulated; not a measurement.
{"step": "BO* → B* + O*", "face": "CoSi(100)", "about": "Part of a survey of atoms and small clusters of C, B, Si and P, some with N or O, which a precursor or co-reactant might leave in the thermal atomic layer deposition of CoSi on itself. The slab was cut from the crystal at rev-vdW-DF2's lattice (a = 4.419 Å), and is 7.5 Å thick, with its lowest 50% of atoms held and Co and Si outermost. In rev-vdW-DF2 it had the lowest surface energy, by only 1 to 3%, of 29 endings of 6 low-index faces that aren't polar, each in its smallest cell, at chemical potentials midway between those of the film's equilibria with its two neighbouring solids. In rev-vdW-DF2's tests of this slab with Cl, CO and an adatom, a finer k-mesh than the energies' moved an energy of adsorption by up to 0.008 eV (0.5%), a wider cell (where the site was the same) by 0.005 eV (0.3%), and more held layers by 0.01 eV (0.7%), where the percentages are of those energies' mean size. The clean slab has no moment in rev-vdW-DF2, but r²SCAN+rVV10 has a magnetic state that is 20 meV an atom lower, which isn't used.", "method": "Plane-wave PAW DFT in our DFT code. rev-vdW-DF2 made the structures and vibrations, from starts that learned potentials proposed, and r²SCAN+rVV10, optB88-vdW and RPBE are single points on those structures. optB88-vdW is close kin to rev-vdW-DF2, so their agreement shows little, and RPBE has no dispersion, so it binds large fragments too weakly. A star marks what is adsorbed. Each fragment is alone in its cell on a clean face, where a film that grows is crowded and rough. Energies are electronic, with no zero-point energy unless they say so. The slab is Co48Si48, with its lowest 48 atoms held, in a cell of 1.17 nm² by 22.5 Å, with a dipole correction. Its k-mesh is 2×2 shifted for structures and 3×3 for energies, which are extrapolated from a Gaussian smearing of 0.2 eV. Each energy had a search for lower electronic states. rev-vdW-DF2's also tested for a magnet, and the other methods have spin only where it found one. Wavenumbers are with the slab held still, so by the reduced mass the stretch of a bond to one of its atoms is too low, by up to about half where that atom is much the lighter. Reactants and products are each at their lowest found, and apart, from runs that aren't among those timed here. Atoms count as bonded within 1.22 times the sum of their covalent radii plus 0.1 Å, and hollows of different stacking aren't told apart.", "search": "The learned potential PET-MAD began 18 scans and 40 guesses with the bonds half made, and refined the lowest, which it also tried at 24 other places. Another learned potential climbed from 32 copies of the lowest tops. DFT tried 2 of the lowest paths, and a lower one may exist. Moves between sites and conformers are taken to be faster than the step. One calculator jumped between all these structures, which is the likely cause of any warning on its trajectory's energy.", "known_errors": ["Against 15 barriers of small molecules on Ru, Rh, Ir and NiAl, derived from measurements (three are those of functionals that match molecular beams, one of them RPBE), the mean absolute error was 0.41 eV (46% of the mean size) in rev-vdW-DF2, 0.50 (55%) in r²SCAN+rVV10, 0.35 (39%) in optB88-vdW and 0.16 (18%) in RPBE. On average rev-vdW-DF2 put the 7 from the gas 0.56 eV (77%) too low, the 5 splittings on the surface 0.29 eV (31%) too low and the 3 recombinations 0.28 eV (22%) too high. In rev-vdW-DF2, 29 differences between them of over 0.2 eV (0.87 on average) were 58% off, and 86% had the right sign. So rev-vdW-DF2 missed our pass mark (0.2 eV and 25%, with differences under 50% off and 85% right in sign). RPBE met it. Trends between faces are barely tested. No measured case had a halogen, a precursor or a large ligand, or was on Mo or a silicide.", "No measured case had B, Si, P, a bare cluster or a C–C scission, and the error in an energy of formation grows with each atom.", "A random 162 steps were searched again on PET-MAD alone, about three times as hard and from another seed. In rev-vdW-DF2 its top was over 0.1 eV lower (about 14% of a typical barrier) in 24, and that much higher in 11. Only 10 of the lower ones were converged saddles that lead to the products, and those were at most 0.5 eV lower.", "As a test of the program alone, VASP made r²SCAN+rVV10 single points on the same structures for 1099 steps of smaller fragments without spin. Its barriers differed from our DFT code's by a mean 0.004 eV (0.6% of their mean size), and by at most 0.03."], "outcome": "The top is a saddle that was converged on DFT's forces, with a negative curvature along its mode. DFT relaxations from its two sides gave the structures before and after it. Those could stop at 0.05 eV/Å, so either may be a shelf and no true minimum.", "top_above_the_reactants_eV": {"rev-vdW-DF2": 1.63, "r²SCAN+rVV10": 1.67, "optB88-vdW": 1.7, "RPBE": 1.67, "range": "0.07 eV, 4% of their mean size (0.07 eV without RPBE)"}, "reaction_energy_eV": {"rev-vdW-DF2": 1.37, "r²SCAN+rVV10": 1.39, "optB88-vdW": 1.38, "RPBE": 1.56, "range": "0.19 eV, 13% of their mean size (0.02 eV without RPBE)", "signs": "agree"}, "rates": {"about": "By transition-state theory, at kT/h over the highest in free energy of the top and the two sides, with no tunnelling, diffusion or count of equivalent paths. Where two fragments meet, a constant is per site, and is to be multiplied by both coverages. The adsorbate's atoms vibrate harmonically on a rigid slab, with imaginary modes and those under 50 cm⁻¹ raised to that, which understates the entropy of what is loosely bound.", "°C": [200, 300, 400], "forward": {"rev-vdW-DF2_zero_point_change_to_the_top_eV": -0.05, "rev-vdW-DF2_prefactor_over_the_top_at_300_°C_per_s": "3.6e+12", "log10_rate_constant_per_s": {"rev-vdW-DF2": [-4.2, -1.3, 0.8], "r²SCAN+rVV10": [-4.7, -1.6, 0.5], "optB88-vdW": [-5.0, -1.9, 0.3], "RPBE": [-4.7, -1.6, 0.5], "range": [0.8, 0.6, 0.5], "range_without_RPBE": [0.8, 0.6, 0.5]}}, "backward": {"rev-vdW-DF2_zero_point_change_to_the_top_eV": -0.04, "rev-vdW-DF2_prefactor_over_the_top_at_300_°C_per_s": "9.2e+12", "log10_rate_constant_per_s": {"rev-vdW-DF2": [10.6, 11.0, 11.4], "r²SCAN+rVV10": [10.3, 10.8, 11.2], "optB88-vdW": [9.9, 10.4, 10.9], "RPBE": [12.1, 12.3, 12.4], "range": [2.2, 1.9, 1.5], "range_without_RPBE": [0.7, 0.6, 0.5]}}}, "in_rev-vdW-DF2": {"apart": {"BO*": "B to 1 Co and 1 Si; O to 1 Si", "B*": "B to 2 Co and 2 Si", "O*": "O to 1 Co and 2 Si"}, "along_the_path": {"before": {"eV_against_the_top_on_the_structures_mesh": -1.62, "parting_B1–O2_Å": 1.32, "bonded": "B to 2 Co and 1 Si; O to 1 Si"}, "top": {"eV_against_the_top_on_the_structures_mesh": 0.0, "parting_B1–O2_Å": 2.28, "bonded": "B to 2 Co and 2 Si; O to 1 Co and 1 Si"}, "after": {"eV_against_the_top_on_the_structures_mesh": -0.06, "parting_B1–O2_Å": 2.82, "bonded": "B to 2 Co and 2 Si; O to 1 Co and 1 Si"}}, "at_the_top": {"bonds_to_the_slab_Å": {"B1–Co(s)": [1.87, 1.87], "B1–Si(s)": [2.26, 2.26], "O2–Si(s)": [1.67], "O2–Co(s)": [1.95]}, "bader_charge_e": -1.41, "bader_charges_e": {"B1": -0.11, "O2": -1.3}, "work_function_eV": {"clean": 4.79, "with_it": 5.1}, "d_band_centre_of_the_bonded_atoms_when_clean_eV": -1.15, "moment_of_the_cell_μB": 0.36, "largest_move_of_a_slab_atom_Å": 0.18, "wavenumbers_cm-1": "189i 258 328 516 544 640", "structure_Å": "B1 0.00 0.00 0.67; O2 1.45 1.66 1.25; Co(s) 0.88 -0.57 -0.88; Si(s) -0.30 1.74 -0.74; Si(s) -0.75 -2.05 0.08; Co(s) -1.74 0.11 -0.02; Si(s) 2.43 0.95 0.11; Co(s) 1.29 3.21 0.08"}}, "doubts": ["Some of these results are doubtful; see the notes after them."], "notes_on_the_results": {"doubts": ["The top has a moment, but r²SCAN+rVV10 would make the whole slab a magnet. So that method ran without spin, and its energy includes rev-vdW-DF2's change with spin, of -0.00 eV."]}, "run_times": ["a search for a fragment's poses with the learned potential PET-MAD (98 atoms): 342 s on 16 vCPUs (Intel Xeon).", "a search for a step's saddles with the learned potential PET-MAD (98 atoms): 1,154 s on 16 vCPUs (AMD EPYC).", "rev-vdW-DF2 search for a saddle and its ends in our DFT code, with the learned potential PET-MAD choosing the steps (98 atoms): 1,126 s on 16 vCPUs (Intel Xeon).", "rev-vdW-DF2 relaxation of a slab in our DFT code (96 atoms): 26 s on 16 vCPUs (AMD EPYC).", "rev-vdW-DF2 single point on a slab in our DFT code, with a search for lower electronic states, 4 runs (96 to 98 atoms): 20 to 1,082 s each on 16 vCPUs (AMD EPYC, Intel Xeon).", "r²SCAN+rVV10 single point on a slab in our DFT code, with a search for lower electronic states, 2 runs (96 to 98 atoms): 140 to 188 s each on 16 vCPUs (AMD EPYC).", "optB88-vdW single point on a slab in our DFT code, with a search for lower electronic states, 2 runs (96 to 98 atoms): 38 to 1,330 s each on 16 vCPUs (AMD EPYC).", "RPBE single point on a slab in our DFT code, with a search for lower electronic states, 2 runs (96 to 98 atoms): 33 to 597 s each on 16 vCPUs (AMD EPYC).", "searches for saddles and their ends with a learned potential, and not DFT (98 atoms): 14 s on one shared H100.", "rev-vdW-DF2 force constants of an adsorbate by finite differences in our DFT code (98 atoms): 376 s on 16 vCPUs (Intel Xeon)."]}